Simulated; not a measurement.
{"formula": "Cu2AuBr8", "space_group": "C2/m", "property": "relaxed structure and formation energy", "method": {"name": "r²SCAN+U+rVV10 (U = 3 eV on Cu)", "program": "dft", "known_error": "On oxides, oxysalts and halides of mono- and divalent Cu in our tests, each left out of the fit of its elements' energies, it missed measured formation enthalpies by 0.02 eV per atom on average. Its competing phases and elements may have used any of our builds. Put on one zero, their energies agreed within 0.13 meV per atom in nine of ten, but about one magnetic run in fifty ended in another state."}, "notes": ["The values with spin–orbit coupling rest on a further run, with no atom moved and the spins started along c. All the others leave it out.", "The hull is built from a list of measured and predicted phases of these elements, in the same method. Most of those were relaxed by a learned potential and then loosely by DFT, which in a few left the potential's cell as it was.", "The energies of the metals with a U, and of O₂, F₂ and Cl₂, each have a shift that is fitted to measured formation enthalpies.", "A label such as Br1 counts that element's sites, in the structure's order.", "The formation energy is relative to Cu's fitted energy, fcc Au and solid Br₂.", "Our list of phases has no other structure of this formula, so none was compared.", "r²SCAN+U+rVV10 can choose the wrong magnetic order, or give one to a crystal that really has none."], "caution": "Some of these results are doubtful; see the notes after them.", "structure": {"cell": {"a": 11.556, "b": 9.684, "c": 6.042, "beta": 102.88}, "sites": [["Cu", "4i", 0.2261, 0, 0.7089], ["Au", "2a", 0, 0, 0], ["Br", "4i", 0.2677, 0, 0.3514], ["Br", "4i", 0.4356, 0, 0.8007], ["Br", "8j", 0.0986, 0.1787, 0.8156]], "relaxed_in": "r²SCAN+U+rVV10 (U = 3 eV on Cu)", "before_relaxation": {"source": "a calculated one from the Alexandria database", "space_group": "C2/m", "cell": {"a": 11.339, "b": 10.612, "c": 6.828, "beta": 103.54}, "sites": [["Cu", "4i", 0.2173, 0, 0.7003], ["Au", "2a", 0, 0, 0], ["Br", "4i", 0.2698, 0, 0.3935], ["Br", "4i", 0.436, 0, 0.82], ["Br", "8j", 0.099, 0.1628, 0.8304]]}}, "values": {"formation_energy_eV_per_atom": -0.198, "energy_above_hull_meV_per_atom": 111, "band_gap_eV": 0.19, "gap_is_direct": false, "least_direct_gap_eV": 0.3, "density_g_per_cm3": 4.85, "volume_Å3_per_atom": 29.96, "magnetic_order": "ferromagnetic", "kind_of_order_is_decided_in_this_method": false, "net_moment_μB_per_formula_unit": 1.0, "formation_energy_with_spin_orbit_eV_per_atom": -0.198, "band_gap_with_spin_orbit_eV": 0.18, "dimensions_of_bonding": 1, "is_polar": false, "nearest_neighbours_Å": {"Cu–Br": 2.32, "Au–Br": 2.47}, "neighbours": {"Cu": "4 Br (1 at 2.32, 1 at 2.36 and 2 at 2.45 Å) [CuBr₄, with angles of 79, 90, 121 and 126°]", "Au": "6 Br (4 at 2.47 and 2 at 3.34 Å) [AuBr₄ square]", "Br1": "1 Cu at 2.32 Å and 1 Au at 3.34 Å (Cu–Br–Au 104°)", "Br2": "1 Cu at 2.36 Å and 1 Br at 2.53 Å (Cu–Br–Br 125°)", "Br3": "1 Cu at 2.45 Å and 1 Au at 2.47 Å (Cu–Br–Au 89°)"}, "shortest_distances_of_other_pairs_Å": {"Cu–Au": 3.46}, "lowest_mixture_of_other_formulas": [{"formula": "CuBr2", "space_group": "C2/m", "share_of_atoms": 0.545, "formation_energy_eV_per_atom": -0.451, "structure_is_from": "the Materials Project"}, {"formula": "AuBr3", "space_group": "P2_1/c", "share_of_atoms": 0.364, "formation_energy_eV_per_atom": -0.172, "structure_is_from": "the Materials Project"}, {"formula": "Br2", "share_of_atoms": 0.091}], "energy_above_that_mixture_meV_per_atom": 111}, "notes_on_the_results": {"notes": ["DFT reaches this structure both by itself and after a learned potential has taken the relaxation's first steps. No distortion of lower symmetry was looked for, except any that an order of spins or orbitals brings, so the crystal may be unstable against one.", "Another state ties with parallel spins, which are shown by convention.", "Through its 4 Br, Cu shares an edge with 1 Au, and a corner with 1 Au. Through its 6 Br, Au shares edges with 2 Cu, and corners with 2 Cu.", "The strongest bonds, judged by their lengths, form chains, and the shortest contact between those is Au–Br at 3.34 Å.", "The magnetic order is undecided, since the lowest states are too close to rank with confidence.", "The gap depends on the order: in r²SCAN+U+rVV10 and on the same k-points, another state, with opposed spins and no net moment, has a gap that is 0.07 eV wider.", "Occupations of the d shells' natural orbitals, out of 1 for each spin, with U = 3 eV on Cu: Cu, majority 1.00 × 2, 0.99 × 2, 0.98 and minority 1.00 × 2, 0.99 × 2, 0.74.", "The electrons with a U may settle in several states, and this is the lowest that a search found in this cell.", "The band gap is indirect, from a point near k = (0.57, 0.06, −0.53) to a point near k = (0.77, 0, 0.06). Both edges of the gap belong to the minority spin. The least direct gap within one spin lies at a point near k = (0.52, 0.01, −0.54). Here k is in the reciprocal axes of the conventional cell.", "Spin–orbit coupling changes the gap by at most a third, and on average narrows the direct gaps by under a third of the least one, so the bands are taken not to be inverted by it.", "Where a spin is spread over several atoms, as here, the gap in r²SCAN+U+rVV10 was mostly from a tenth to nearly all of HSE06's in our tests."]}, "run_times": {"relaxation_and_ground_state": ["The learned potential PET-MAD, first guess at the structure, which DFT may not use (11 atoms): 15 s on 4 vCPUs (AMD EPYC).", "r²SCAN+U+rVV10 single point, 11 runs (11 atoms): from 7 s (40 k-points, light settings) to 24 s (40 k-points, spin-polarised, light settings) on 4 vCPUs (Intel Xeon), summing to 3.0 min.", "r²SCAN+U+rVV10 single point, 22 runs (spin-polarised): from 7 s (11 atoms, 48 k-points, light settings) to 48 s (22 atoms, 20 k-points, light settings) on 16 vCPUs (Intel Xeon), summing to 8.2 min.", "r²SCAN+U+rVV10 search for the lowest filling of the orbitals, 3 runs (11 atoms, 9 k-points, spin-polarised, light settings): 25 s to 4.3 min each on 4 vCPUs (Intel Xeon), summing to 8.6 min.", "r²SCAN+U+rVV10 relaxation, 6 runs (spin-polarised): from 20 s (11 atoms, 30 k-points, 9 steps) to 1.7 min (11 atoms, 60 k-points, 11 steps) on 16 vCPUs (Intel Xeon), summing to 4.4 min.", "r²SCAN+U+rVV10 single point with band energies, 4 runs (11 atoms, spin-polarised): from 11 s (40 k-points, bands at 19 k-points) to 66 s (144 k-points, bands at 44 k-points) on 16 vCPUs (Intel Xeon), summing to 2.1 min.", "r²SCAN+U+rVV10+SOC single point with band energies, 2 runs (11 atoms, 40 k-points): 72 s (with a search for the band edges over many further k-points) and 78 s (bands at 19 k-points) on 16 vCPUs (Intel Xeon).", "Together these used 5.4 vCPU-hours."]}}